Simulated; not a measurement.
{"fragment": "NH2", "formula": "H2N", "face": "RuAl(100)", "about": "Part of a network of reactions for the thermal atomic layer deposition of RuAl on itself. The slab was cut from the crystal at rev-vdW-DF2's lattice (a = 2.993 Å), and is 8.8 Å thick, with its lowest 57% of atoms held and Al outermost. In rev-vdW-DF2 it had the lowest surface energy of 8 endings of 5 low-index faces that aren't polar, each in its smallest cell, at chemical potentials midway between those of the film's equilibria with its two neighbouring solids. In rev-vdW-DF2's tests of this slab with Cl, CO and an adatom, a finer k-mesh than the energies' moved an energy of adsorption by up to 0.02 eV (0.9%), a wider cell (where the site was the same) by 0.02 eV (0.9%), and more held layers by 0.02 eV (1.2%), where the percentages are of those energies' mean size.", "method": "Plane-wave PAW DFT. rev-vdW-DF2 made the structures and vibrations, from starts that learned potentials proposed, and r²SCAN+rVV10, optB88-vdW and RPBE are single points on those structures. optB88-vdW is close kin to rev-vdW-DF2, so their agreement shows little, and RPBE has no dispersion, so it binds large fragments too weakly. A star marks what is adsorbed. Each fragment is alone in its cell on a clean face, where a film that grows is crowded and rough. Energies are electronic, with no zero-point energy unless they say so. The slab is Al48Ru36, with its lowest 48 atoms held, in a cell of 1.07 nm² by 25 Å, with a dipole correction. Its k-mesh is 2×2 shifted for structures and 3×3 for energies, which are extrapolated from a Gaussian smearing of 0.2 eV. Each energy had a search for lower electronic states. rev-vdW-DF2's also tested for a magnet, and the other methods have spin only where it found one. Free molecules and solids were relaxed in rev-vdW-DF2 too, in cells and meshes of their own, and each method has one cutoff for them and the slab. Atoms count as bonded within 1.22 times the sum of their covalent radii plus 0.1 Å, and hollows of different stacking aren't told apart. Wavenumbers are with the slab held still, so by the reduced mass the stretch of a bond to one of its atoms is too low, by up to about half where that atom is much the lighter.", "search": "The learned potential PET-MAD relaxed 32 starts, which were made by docking it at random sites. It then tried 16 changes to the lowest. Another learned potential relaxed 96 more starts. DFT relaxed 2 of the proposed structures.", "known_errors": ["Against 9 binding energies of H, O and small molecules on Ru, Rh and Ir, derived from measurements, the mean absolute error was 0.33 eV (29% of the mean size) in rev-vdW-DF2, 0.49 (43%) in r²SCAN+rVV10, 0.33 (29%) in optB88-vdW and 0.29 (25%) in RPBE. In rev-vdW-DF2, all of them were too strong. RPBE's error is mostly that of NH₃ and two alkanes, which it binds too weakly or not at all. In rev-vdW-DF2, 7 differences between them of over 0.2 eV (0.61 on average) were 25% off, and 100% had the right sign. So rev-vdW-DF2 missed our pass mark (0.2 eV and 25%, with differences under 50% off and 85% right in sign). Trends between faces are barely tested. No measured case had a halogen, a precursor or a large ligand, or was on Mo or a compound.", "A random 75 early fragments were searched again, about three times as hard and from another seed. In rev-vdW-DF2 that found a state over 0.1 eV lower (3% of a mean formation energy) in 6 of them, by at most 0.8 eV. The larger ones among them had had about 50 to 65 starts on PET-MAD, where later ones have 112."], "formation_energy_eV": {"reaction": "NH3(g) → NH2* + 0.5 H2(g)", "rev-vdW-DF2": -1.09, "r²SCAN+rVV10": -1.05, "optB88-vdW": -1.17, "RPBE": -0.75, "range": "0.42 eV, 41% of their mean size (0.12 eV without RPBE)", "signs": "agree"}, "in_rev-vdW-DF2": {"bonded": "N to 2 Al", "bonds_to_the_slab_Å": {"N1–Al(s)": [2.04, 2.04]}, "own_bonds_Å": {"N1–H2": 1.03, "N1–H3": 1.03}, "bader_charge_e": -0.88, "bader_charges_e": {"N1": -1.54, "H2": 0.33, "H3": 0.33}, "work_function_eV": {"clean": 3.36, "with_it": 3.18}, "largest_move_of_a_slab_atom_Å": 0.19, "wavenumbers_cm-1": "185 258 415 553 767 778 1485 3295 3387", "poses_and_their_eV_above_it_on_the_structures_mesh": [["N to 2 Al", 0.0], ["N to 1 Al", 0.4]], "structure_Å": "N1 0.00 0.00 1.66; H2 0.46 0.69 2.27; H3 -0.46 -0.69 2.27; Al(s) -1.14 0.76 0.14; Al(s) 1.13 -0.76 0.14"}, "run_times": ["a search for a fragment's poses with the learned potential PET-MAD (87 atoms): 105 s on 16 vCPUs (AMD EPYC).", "relaxations with a learned potential, and not DFT (87 atoms): 5 s on one shared H100.", "rev-vdW-DF2 relaxation of a slab, 3 runs (84 to 87 atoms): 28 to 62 s each on 16 vCPUs (AMD EPYC).", "rev-vdW-DF2 single point on a slab, with a search for lower electronic states, 3 runs (84 to 87 atoms): 19 to 331 s each on 16 vCPUs (AMD EPYC).", "r²SCAN+rVV10 single point on a slab, with a search for lower electronic states, 2 runs (84 to 87 atoms): 89 to 119 s each on 16 vCPUs (AMD EPYC).", "optB88-vdW single point on a slab, with a search for lower electronic states, 2 runs (84 to 87 atoms): 42 to 53 s each on 16 vCPUs (AMD EPYC).", "RPBE single point on a slab, with a search for lower electronic states, 2 runs (84 to 87 atoms): 21 to 40 s each on 16 vCPUs (AMD EPYC).", "rev-vdW-DF2 force constants of an adsorbate by finite differences in the DFT code (87 atoms): 280 s on 16 vCPUs (AMD EPYC)."]}